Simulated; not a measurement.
{"formula": "La3Ga5ZrO14", "space_group": "P321", "property": "phonon spectrum", "method": {"name": "harmonic phonons by finite displacements in r²SCAN", "program": "The DFT code for the forces and phonopy 4.13 for the interpolation, with our own scripts for the force constants and sums", "known_error": "In our tests of r²SCAN on insulators without moments, the highest optical frequency at Γ, without any longitudinal shift, was typically 1.3% from the measured one (91 crystals) and the entropy at 298 K 1.2% (62), with nine in ten within about 6 and 4%, but one soft polar mode was 30% too low."}, "notes": ["The force constants are from frozen waves at 4 distinct wavevectors, on a superlattice that is at least 10 Å across.", "The LO–TO splitting is from Born charges and ε∞ found by perturbation theory with r²SCAN.", "The sums over the modes are given whether or not the crystal survives to each temperature, and leave out anharmonicity and thermal expansion.", "An instability between the calculated wavevectors could be missed, as could a weak one to a uniform strain.", "The Debye temperature is that of a Debye spectrum with the same mean frequency, and can lie far from the usual one, which rests on the sound waves.", "The dispersion's lines are in the reciprocal axes of the conventional cell, and run from Γ up to the wave that doubles the primitive cell. A point with * is interpolated, which is least sure for the lowest branches, and can make a real mode imaginary. At ζ = 0 the longitudinal modes have their shift for that direction.", "The remaining notes are on the crystal's structure and ground state.", "The gap in r²SCAN is typically 20 to 30% too narrow, by our tests."], "structure": {"cell": {"a": 8.301, "c": 5.168}, "sites": [["La", "3e", 0.4267, 0, 0], ["Ga", "2d", "1/3", "2/3", 0.469], ["Ga", "3f", 0.7529, 0, 0.5], ["Zr", "1a", 0, 0, 0], ["O", "2d", "1/3", "2/3", 0.818], ["O", "6g", 0.083, 0.2295, 0.7551], ["O", "6g", 0.1467, 0.6875, 0.3032]], "relaxed_in": "r²SCAN", "starting_structure": "a calculated one from the Materials Project"}, "values": {"has_imaginary_modes": false, "highest_frequency_cm-1": 753, "optical_frequencies_at_gamma_cm-1": [29, 87, 87, 95, 95, 104, 104, 110, 118, 118, 121, 140, 169, 169, 170, 171, 172, 172, 199, 199, 200, 200, 223, 223, 235, 235, 248, 266, 266, 270, 276, 276, 308, 308, 312, 315, 315, 343, 343, 346, 411, 411, 444, 466, 466, 491, 491, 501, 505, 540, 540, 565, 581, 581, 587, 632, 632, 655, 660, 664, 664, 695, 714, 714, 735, 752], "frequencies_at_zone_boundary_cm-1": {"M": [50, 52, 58, 67, 71, 74, 81, 96, 102, 111, 116, 123, 130, 137, 145, 147, 162, 165, 173, 178, 181, 186, 194, 210, 215, 224, 227, 234, 245, 246, 254, 268, 270, 281, 284, 296, 312, 312, 318, 326, 327, 352, 389, 421, 425, 446, 469, 476, 492, 501, 504, 514, 543, 546, 566, 584, 584, 604, 640, 653, 656, 661, 667, 689, 697, 703, 730, 744, 746], "A": [66, 66, 78, 78, 92, 92, 95, 100, 108, 108, 115, 122, 123, 123, 126, 126, 169, 169, 182, 183, 183, 184, 190, 209, 218, 218, 220, 238, 239, 239, 241, 241, 253, 264, 295, 295, 297, 297, 318, 318, 349, 349, 371, 441, 441, 444, 458, 458, 493, 493, 513, 513, 518, 519, 583, 591, 591, 625, 628, 628, 655, 655, 675, 688, 712, 712, 722, 747, 753], "L": [68, 72, 79, 82, 85, 92, 94, 96, 105, 106, 113, 117, 126, 132, 141, 155, 161, 170, 172, 173, 181, 197, 202, 205, 206, 216, 219, 226, 233, 243, 245, 252, 267, 270, 273, 300, 306, 312, 320, 320, 340, 342, 378, 422, 433, 448, 451, 457, 491, 496, 501, 511, 542, 560, 561, 590, 599, 603, 621, 632, 651, 662, 671, 700, 713, 721, 721, 740, 741]}, "dispersion_cm-1": {"(ζ, 0, 0)": {"ζ = 0": [0, 0, 0, 29, 87, 89, 95, 95, 104, 110, 110, 118, 121, 124, 140, 169, 170, 171, 171, 172, 189, 199, 199, 200, 200, 223, 223, 235, 248, 262, 266, 270, 271, 276, 285, 308, 310, 312, 315, 322, 343, 346, 385, 411, 425, 444, 466, 473, 491, 501, 505, 515, 540, 550, 565, 581, 587, 608, 632, 655, 659, 660, 664, 692, 695, 714, 725, 735, 752], "ζ = 1/4*": [29, 31, 38, 60, 80, 81, 90, 94, 101, 106, 111, 125, 128, 134, 136, 158, 167, 170, 172, 175, 186, 191, 195, 201, 210, 226, 227, 235, 245, 252, 265, 267, 274, 278, 284, 300, 307, 313, 318, 323, 337, 349, 387, 416, 426, 445, 467, 475, 491, 501, 505, 515, 541, 549, 566, 581, 587, 606, 636, 655, 656, 662, 665, 691, 695, 709, 727, 739, 750], "ζ = 1/2": [50, 52, 58, 67, 71, 74, 81, 96, 102, 111, 116, 123, 130, 137, 145, 147, 162, 165, 173, 178, 181, 186, 194, 210, 215, 224, 227, 234, 245, 246, 254, 268, 270, 281, 284, 296, 312, 312, 318, 326, 327, 352, 389, 421, 425, 446, 469, 476, 492, 501, 504, 514, 543, 546, 566, 584, 584, 604, 640, 653, 656, 661, 667, 689, 697, 703, 730, 744, 746]}, "(ζ, ζ, 0)": {"ζ = 0": [0, 0, 0, 29, 87, 89, 95, 95, 104, 110, 110, 118, 121, 124, 140, 169, 170, 171, 171, 172, 189, 199, 199, 200, 200, 223, 223, 235, 248, 262, 266, 270, 271, 276, 285, 308, 310, 312, 315, 322, 343, 346, 385, 411, 425, 444, 466, 473, 491, 501, 505, 515, 540, 550, 565, 581, 587, 608, 632, 655, 659, 660, 664, 692, 695, 714, 725, 735, 752], "ζ = 1/3*": [45, 45, 59, 74, 74, 75, 89, 101, 101, 118, 118, 122, 122, 138, 138, 145, 164, 166, 166, 184, 189, 189, 194, 194, 219, 219, 235, 240, 242, 242, 260, 260, 272, 276, 276, 297, 314, 314, 318, 334, 334, 336, 392, 423, 423, 446, 474, 474, 492, 503, 503, 513, 544, 544, 567, 585, 592, 592, 647, 652, 652, 663, 663, 688, 700, 700, 731, 745, 745], "ζ = 1/2": [50, 52, 58, 67, 71, 74, 81, 96, 102, 111, 116, 123, 130, 137, 145, 147, 162, 165, 173, 178, 181, 186, 194, 210, 215, 224, 227, 234, 245, 246, 254, 268, 270, 281, 284, 296, 312, 312, 318, 326, 327, 352, 389, 421, 425, 446, 469, 476, 492, 501, 504, 514, 543, 546, 566, 584, 584, 604, 640, 653, 656, 661, 667, 689, 697, 703, 730, 744, 746]}, "(0, 0, ζ)": {"ζ = 0": [0, 0, 0, 64, 87, 87, 95, 95, 104, 104, 114, 118, 118, 121, 141, 169, 169, 170, 172, 172, 190, 199, 199, 200, 206, 223, 223, 235, 235, 248, 266, 266, 270, 276, 276, 308, 308, 315, 315, 335, 343, 343, 346, 411, 411, 455, 466, 466, 491, 491, 505, 540, 540, 549, 565, 581, 581, 632, 632, 633, 660, 664, 664, 695, 714, 714, 724, 747, 752], "ζ = 1/4*": [43, 45, 73, 74, 89, 93, 93, 98, 106, 108, 111, 118, 120, 127, 132, 153, 154, 165, 171, 177, 180, 192, 202, 204, 215, 220, 227, 233, 237, 240, 251, 258, 269, 284, 285, 296, 297, 304, 313, 334, 339, 346, 365, 413, 429, 448, 463, 475, 493, 495, 508, 513, 530, 534, 578, 579, 599, 622, 628, 635, 653, 665, 667, 692, 711, 716, 723, 750, 751], "ζ = 1/2": [66, 66, 78, 78, 92, 92, 95, 100, 108, 108, 115, 122, 123, 123, 126, 126, 169, 169, 182, 183, 183, 184, 190, 209, 218, 218, 220, 238, 239, 239, 241, 241, 253, 264, 295, 295, 297, 297, 318, 318, 349, 349, 371, 441, 441, 444, 458, 458, 493, 493, 513, 513, 518, 519, 583, 591, 591, 625, 628, 628, 655, 655, 675, 688, 712, 712, 722, 747, 753]}}, "density_of_states": {"bin_width_cm-1": 40, "percent_of_modes": [0, 6, 11, 7, 10, 8, 8, 7, 5, 1, 3, 4, 6, 3, 4, 3, 5, 4, 4]}, "mean_frequency_cm-1": 342, "mean_frequency_by_element_cm-1": {"La": 125, "Ga": 249, "Zr": 230, "O": 430}, "debye_temperature_of_the_mean_frequency_K": 657, "widest_gap_cm-1": 17, "branch_groups": [{"branches": 43, "range_cm-1": [0, 392], "kinetic_energy_percent": {"O": 44, "Ga": 29, "La": 21}}, {"branches": 20, "range_cm-1": [409, 675], "kinetic_energy_percent": {"O": 88}}, {"branches": 6, "range_cm-1": [688, 753], "kinetic_energy_percent": {"O": 93}}], "zero_point_energy_meV_per_atom": 63.7, "vibrational_free_energy_meV_per_atom": {"50 K": 63, "100 K": 61, "200 K": 51, "298 K": 32, "600 K": -61, "1000 K": -240}, "vibrational_entropy_J_per_K_mol_atoms": {"50 K": 1.8, "100 K": 6.1, "200 K": 14.5, "298 K": 21.5, "600 K": 36.6, "1000 K": 48.8}, "isochoric_heat_capacity_J_per_K_mol_atoms": {"50 K": 3.7, "100 K": 8.9, "200 K": 15.7, "298 K": 19.3, "600 K": 23.2, "1000 K": 24.3}, "isochoric_specific_heat_at_298_K_J_per_g_K": 0.411, "mean_on_site_force_constant_N_per_m": {"La": 169, "Ga": 364, "Zr": 377, "O": 212}, "rms_displacement_along_one_axis_at_298_K_Å": {"La": 0.081, "Ga": 0.077, "Zr": 0.072, "O": 0.1}, "rms_displacement_along_one_axis_at_0_K_Å": {"La": 0.035, "Ga": 0.038, "Zr": 0.034, "O": 0.059}, "rms_displacement_by_axis_at_298_K_Å": {"La": {"c": 0.078, "perpendicular to c": 0.082}, "Ga": {"c": 0.071, "perpendicular to c": 0.08}, "Zr": {"c": 0.065, "perpendicular to c": 0.075}, "O": {"c": 0.091, "perpendicular to c": 0.104}}}, "ground_state": {"method": "r²SCAN", "program": "dft", "energy_above_hull_meV_per_atom": 4, "magnetic_order": "none"}, "notes_on_the_results": {"notes": ["The optical frequencies at Γ are without the shift of the longitudinal modes, which takes none above the highest.", "The zone's boundary is listed only where a wave doubles the cell. The softest mode there has 53% of its kinetic energy on La, 31% on Ga and 14% on O. La moves furthest."]}, "run_times": {"this_property": ["r²SCAN single point (23 atoms, 72 k-points): 20 s on 4 vCPUs (AMD EPYC).", "r²SCAN single point, 109 runs: from 10 s (23 atoms, 72 k-points) to 36 s (46 atoms, 36 k-points) on 16 vCPUs (AMD EPYC), summing to 46 min.", "r²SCAN DFPT permittivity and Born charges with their ground state (23 atoms, 36 k-points, further k-points of its own for the field's response): 19 s on 16 vCPUs (AMD EPYC).", "phonopy, phonon spectrum and thermal properties from given force constants (23 atoms): 6 s on 4 vCPUs (AMD EPYC).", "phonopy, phonon density of states from given force constants (23 atoms): 3 s on 4 vCPUs (AMD EPYC).", "phonopy, phonon dispersion from given force constants (23 atoms): 2 s on 4 vCPUs (AMD EPYC).", "Together these used 13 vCPU-hours."]}}